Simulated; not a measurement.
{"formula": "VFe4Pd", "space_group": "F-43m", "property": "magnetic ground state among collinear orders", "method": {"name": "r²SCAN", "program": "dft", "known_error": "On metals of V to Ni other than oxides and halides in our tests, it told rightly whether a magnet has a net moment or is an antiferromagnet in 82 of 96, made strong magnets' net moments 14% too large on average, and gave moments to 13 of 22 that have no magnetic order. Its competing phases and elements may have used any of our builds. Put on one zero, their energies agreed within 0.13 meV per atom in nine of ten, but about one magnetic run in fifty ended in another state."}, "notes": ["The moments are spins alone, and a site's is that within a sphere whose radius is about 0.4 of its atom's shortest bond.", "Moments that are too large can reverse the polarisation's sign, as they do in iron.", "r²SCAN puts the magnetic metals Cr, Fe and Co too low in energy beside many of their compounds, so one that has been made can seem unstable, most of all where that element is among its competing phases.", "In our tests r²SCAN made most magnetic metals' net moments too large, a few by over half. A weak moment can be several times too large, and even a large one may not be real."], "caution": "Some of these results are doubtful; see the notes after them.", "values": {"magnetic_order": "ferrimagnetic", "kind_of_order_is_decided_in_this_method": true, "net_moment_μB_per_formula_unit": 8.15, "magnetisation_T": 1.23, "site_moments_μB": {"V": -2.34, "Fe": 2.73, "Pd": 0.26}, "spin_polarisation_at_fermi_level_percent": -51, "list_of_orders": [{"order": "the ground state's order (spins opposed in none of the Fe–Fe pairs at 2.38 Å, none at 2.41 Å and all of the Fe–V pairs at 2.80 Å)", "energy_meV_per_magnetic_atom": 0}, {"order": "spins opposed in none of the Fe–Fe pairs at 2.38 Å, half at 2.41 Å and 3/4 of the Fe–V pairs at 2.80 Å (1.8 μB on V)", "energy_meV_per_magnetic_atom": 170}, {"order": "spins opposed in none of the Fe–Fe pairs at 2.38 Å, 2/3 at 2.41 Å and half of the Fe–V pairs at 2.80 Å (1.7 μB on V)", "energy_meV_per_magnetic_atom": 239}]}, "structure": {"cell": {"a": 6.768}, "sites": [["V", "4a", 0, 0, 0], ["Fe", "16e", 0.6258, 0.6258, 0.6258], ["Pd", "4c", 0.25, 0.25, 0.25]], "relaxed_in": "r²SCAN", "starting_structure": "a calculated one from the Alexandria database"}, "ground_state": {"method": "r²SCAN", "program": "dft", "energy_above_hull_meV_per_atom": 90}, "notes_on_the_results": {"notes": ["By their coarse meshes of k-points, the list's energies can be several meV off.", "The polarisation is averaged over about 0.1 eV, and is negative since it favours the minority spin.", "Spins are parallel out to 2.41 Å, and opposed in all of the Fe–V pairs at 2.80 Å.", "This is the lowest state found from ten collinear starts. The list's distances and energies, per V or Fe atom, are from rougher runs with fewer k-points, on the structure relaxed from parallel spins. Some spins of a parallel start turned over by themselves, so there is no relaxed parallel state to compare with. The list leaves out further states, from +262 up."]}}